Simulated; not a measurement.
{"formula": "MnPd9Zn2", "space_group": "P4/mmm", "property": "plasma frequency and Fermi velocity", "method": {"name": "r²SCAN", "program": "The DFT code and BoltzTraP2 26.3.1", "known_error": "In our tests on 28 metals, its plasma frequencies missed the measured ones by 13% in the median and were mostly too high, most of all in the magnets Fe and FeSn, at 1.7 and 2.6 times the measured."}, "notes": ["The sums over the Fermi surface are at 300 K, without spin–orbit coupling. The plasma frequency is Drude's, unscreened. All electrons are taken to have one mean free path λ, which isn't calculated. Correlations that make electrons heavier are left out.", "These are the figures of the magnetic order that is given, and can change much with that order.", "The remaining notes are on the crystal's structure and ground state.", "r²SCAN can give a metal moments that are too large, or that the real one lacks, and can choose the wrong order."], "caution": "Some of these results are doubtful; see the notes after them.", "structure": {"cell": {"a": 3.88, "c": 11.651}, "sites": [["Mn", "1a", 0, 0, 0], ["Pd", "1c", 0.5, 0.5, 0], ["Pd", "2e", 0, 0.5, 0.5], ["Pd", "2h", 0.5, 0.5, 0.333], ["Pd", "4i", 0, 0.5, 0.1682], ["Zn", "2g", 0, 0, 0.3361]], "relaxed_in": "r²SCAN", "starting_structure": "a calculated one from the Alexandria database"}, "values": {"plasma_frequency_eV": 4.01, "rms_fermi_velocity_1e5_m_per_s": 3.08, "resistivity_times_mean_free_path_1e-16_ohm_m2": 11.4, "lowest_plasma_frequency_eV": 3.37, "highest_plasma_frequency_eV": 4.3, "resistivity_times_mean_free_path_along_best_axis_1e-16_ohm_m2": 10.1, "resistivity_times_mean_free_path_along_worst_axis_1e-16_ohm_m2": 15.4}, "ground_state": {"method": "r²SCAN", "program": "dft", "energy_above_hull_meV_per_atom": 36, "magnetic_order": "antiferromagnetic"}, "notes_on_the_results": {"notes": ["The plasma frequency is 4.30 eV in the ab plane and 3.37 along c, with a root mean square of 4.01. On their own k-mesh, these sums have 0.95 states per eV and atom at the Fermi level.", "The resistivity times λ is 10.1 × 10⁻¹⁶ Ω m² in the ab plane and 15.4 along c, with a harmonic mean of 11.4.", "A check of the slopes at some points suggests that the interpolation makes the plasma frequency about 4% too low."]}, "run_times": {"this_property": ["r²SCAN single point with band energies, 70 runs (24 atoms, 324 k-points, spin-polarised): from 60 s (bands at 180 k-points) to 4.6 min (bands at 160 k-points) on 16 vCPUs, summing to 2.7 h.", "BoltzTraP2, band interpolation and Boltzmann transport, 6 runs (24 atoms, 36 bands): from 7 s (36 irreducible k-points) to 64 s (2,686 irreducible k-points) on 4 vCPUs (Intel Xeon), summing to 2.0 min.", "BoltzTraP2, band interpolation and Boltzmann transport (24 atoms, 36 bands, 6,936 irreducible k-points): 4.9 min on 32 vCPUs (Intel Xeon).", "Together these used 46 vCPU-hours."]}}